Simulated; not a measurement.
{"series": "Adatoms on Co(0001) with Au in a quarter of its top layer", "what_changes": "the adatom", "about": "These values are gathered from the members' own records, and the series may have further members that aren't given here. A pair of members is compared in the methods that have both. The methods disagree on it if two put it in opposite orders, each by more than any stated margin, and it's otherwise too close to tell if one is within that margin. Signs are counted likewise. A percentage is null where the mean size is within the margin. Agreement between methods doesn't show that they're right.", "quantities": [{"quantity": "barrier for hopping, in the easiest direction, in eV", "methods_and_checks": ["Plane-wave PAW in the DFT code. Sites and paths were searched on a learned potential that was corrected to each member's first method, and were converged in every semilocal one, while any hybrid's values are single points. A barrier for hopping is the highest saddle on the lowest route that was found from the adatom's lowest site to a copy of it, less that site's energy. On flat faces, mostly of metals, r²SCAN+rVV10's barriers have a median error of 26% against 87 measurements, which misses our mark of 20%. No strained, capped, alloyed or partly covered metal was among them."], "members": [{"member": "Co", "RPBE": 0.688, "r²SCAN+rVV10": 0.549}, {"member": "Cu", "RPBE": 0.273, "r²SCAN+rVV10": 0.282}, {"member": "Mo", "note": "Its own record lists a doubt.", "RPBE": 0.934, "r²SCAN+rVV10": 0.609}, {"member": "Ru", "RPBE": 0.882, "r²SCAN+rVV10": 0.764}], "agreement": {"margin": 0.02, "r²SCAN+rVV10 against RPBE": {"on_each_member's_sign": {"agree": 4, "disagree": 0}, "on_each_pair's_order": {"agree": 5, "disagree": 1}, "mean_difference": -0.143, "mean_absolute_difference_as_percent_of_the_mean_size": 21.3, "mean_absolute_difference_in_changes_between_members_as_percent_of_their_mean_size": 47.0}}}, {"quantity": "adsorption energy, in eV", "methods_and_checks": ["Plane-wave PAW in the DFT code. Sites and paths were searched on a learned potential that was corrected to each member's first method, and were converged in every semilocal one, while any hybrid's values are single points. An adsorption energy is from the clean slab and the free atom, and is negative where the atom binds. Against 26 measured adsorption energies of metal atoms, nearly all on metals, r²SCAN+rVV10's median error is 26% (0.53 eV; always guessing the measured median gives 15%), and it binds too strongly in 21. That misses our mark of 10%."], "members": [{"member": "Co", "RPBE": -3.53, "r²SCAN+rVV10": -4.206}, {"member": "Cu", "RPBE": -2.627, "r²SCAN+rVV10": -3.564}, {"member": "Mo", "note": "Its own record lists a doubt.", "RPBE": -3.625, "r²SCAN+rVV10": -3.717}, {"member": "Ru", "RPBE": -4.395, "r²SCAN+rVV10": -5.22}], "agreement": {"margin": 0.02, "r²SCAN+rVV10 against RPBE": {"on_each_member's_sign": {"agree": 4, "disagree": 0}, "on_each_pair's_order": {"agree": 5, "disagree": 1}, "mean_difference": -0.633, "mean_absolute_difference_as_percent_of_the_mean_size": 17.8, "mean_absolute_difference_in_changes_between_members_as_percent_of_their_mean_size": 49.7}}}, {"quantity": "barrier for exchange with a surface atom, in eV", "methods_and_checks": ["Plane-wave PAW in the DFT code. Sites and paths were searched on a learned potential that was corrected to each member's first method, and were converged in every semilocal one, while any hybrid's values are single points. In an exchange the adatom takes a surface atom's place, and that atom becomes the adatom. On flat faces, mostly of metals, r²SCAN+rVV10's barriers have a median error of 26% against 87 measurements, which misses our mark of 20%. No strained, capped, alloyed or partly covered metal was among them."], "members": [{"member": "Mo", "note": "Its own record lists a doubt.", "RPBE": 1.105, "r²SCAN+rVV10": 1.25}, {"member": "Ru", "RPBE": 1.357}], "agreement": {"margin": 0.02}}]}